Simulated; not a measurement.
{"formula": "AgRhF6", "space_group": "P2_1/c", "property": "electronic permittivity and Born charges", "method": {"name": "HSE06 perturbation theory, with the ions held, on the structure from r²SCAN, in its magnetic order", "program": "dft", "known_error": "In our tests of HSE06 on 15 magnetic insulators, beside four in which it gave no value or didn't finish, the electronic permittivity was typically 6% from the measured one, and no crystal's mean error was much over 10%, except in two compounds of Eu, whose values were 20 and 51% too high, but no tested crystal had a moment on a 4d or 5d metal."}, "notes": ["The indices and the reflectance, at normal incidence, hold well below the gap and above the vibrations, and the polarisability is by Clausius and Mossotti's relation. A single permittivity is a mean over directions, and the single index and the reflectance follow from the mean electronic permittivity. The principal indices are listed lowest first, and the birefringence is their spread.", "Tensors have x along a and y in the plane of a and b, and a Born tensor is that of the atom at its site's listed position, with a row for each direction of the field. An element's sites are numbered in the structure's order.", "The structure's stability wasn't tested in HSE06.", "The remaining notes are on the crystal's structure and ground state.", "r²SCAN can choose the wrong magnetic order, or give one to a crystal that really has none."], "caution": "Some of these results are doubtful; see the notes after them.", "values": {"electronic_permittivity": 3.92, "refractive_index": 1.98, "principal_refractive_indices": [1.688, 2.077, 2.144], "birefringence": 0.457, "reflectance_below_the_gap": 0.108, "electronic_polarisability_Å3_per_formula_unit": 13.1, "electronic_permittivity_tensor": [[4.29, 0, -0.19], [0, 4.6, 0], [-0.19, 0, 2.87]], "born_charges_e": [{"site": "Ag", "mean": 2.84, "tensor": [[3.06, 0.06, -0.53], [-0.39, 3.39, -0.04], [0.05, 0.15, 2.08]]}, {"site": "Rh", "mean": 3.6, "tensor": [[3.74, 0.4, 0.72], [-1.34, 3.24, -0.13], [-0.46, -0.36, 3.83]]}, {"site": "F1", "mean": -1.12, "tensor": [[-1.65, 0.9, -0.22], [1.27, -1.22, 0.22], [-0.16, 0.12, -0.5]]}, {"site": "F2", "mean": -1.07, "tensor": [[-1.09, -1.11, -0.26], [-0.84, -1.69, -0.33], [-0.05, -0.15, -0.44]]}, {"site": "F3", "mean": -1.03, "tensor": [[-0.66, -0.01, 0.38], [0.05, -0.41, 0.15], [0.41, 0.23, -2.02]]}]}, "structure": {"cell": {"a": 4.96, "b": 5.581, "c": 9.525, "beta": 122.36}, "sites": [["Ag", "2a", 0, 0, 0], ["Rh", "2d", 0.5, 0, 0.5], ["F", "4e", 0.1107, 0.1604, 0.4298], ["F", "4e", 0.274, 0.6981, 0.4236], ["F", "4e", 0.4373, 0.0515, 0.2895]], "relaxed_in": "r²SCAN", "starting_structure": "a calculated one from the Alexandria database"}, "ground_state": {"method": "r²SCAN", "program": "dft", "energy_above_hull_meV_per_atom": 7, "magnetic_order": "ferromagnetic"}, "notes_on_the_results": {"notes": ["Where the gap without exact exchange is narrow or closed, as it is here, HSE06's electronic permittivity can be far off.", "The remaining notes are on the crystal's structure and ground state.", "The crystal lies 7 meV per atom above another structure of this formula, one from Alexandria in space group P-1.", "Without a U, the gap in r²SCAN of a compound with moments on an open d shell can be several times too narrow.", "The ground state leaves out spin–orbit coupling, which is strong on Rh, and can change or remove the moments, and with them the order and any gap."]}, "run_times": {"this_property": ["HSE06 single point (16 atoms, 36 k-points, spin-polarised): 28 s on 16 vCPUs (AMD EPYC).", "HSE06 DFPT permittivity and Born charges with their ground state (16 atoms, 36 k-points, further k-points of its own for the field's response, spin-polarised): 4.5 min on 32 vCPUs (AMD EPYC).", "Together these used 2.5 vCPU-hours."]}}